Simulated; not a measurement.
{"formula": "CaYCuS3", "space_group": "Pnma", "property": "refractive index and optical absorption", "method": {"name": "r²SCAN by independent particles, moved to HSE06's gap, without excitons, local fields, phonons or spin–orbit coupling", "program": "dft", "known_error": "In our tests on 54 crystals with direct gaps over 1.2 eV, it missed the refractive index measured below the gap by 3% on average, while Abbe numbers were about a quarter too high, and absorption near the edge was often only half the measured."}, "notes": ["The onsets share the error of HSE06's gap. In our tests on 80 compounds of Cu or Ag, HSE06 missed the measured gap by 0.35 eV on average, and was usually too narrow.", "The remaining notes are on the crystal's structure and ground state.", "r²SCAN puts Cu's and Ag's filled d levels too high, so such a compound's gap is typically 0.6 to 1.1 eV too narrow, and can close."], "structure": {"cell": {"a": 10.252, "b": 3.847, "c": 12.556}, "sites": [["Ca", "4c", 0.2144, 0.25, 0.0006], ["Y", "4c", 0.4795, 0.25, 0.2376], ["Cu", "4c", 0.2698, 0.25, 0.7266], ["S", "4c", 0.1035, 0.25, 0.6033], ["S", "4c", 0.236, 0.25, 0.3345], ["S", "4c", 0.4507, 0.25, 0.6159]], "relaxed_in": "r²SCAN", "starting_structure": "a calculated one from the Open Quantum Materials Database"}, "values": {"refractive_index_at_long_wavelengths": 2.46, "electronic_permittivity": 6.05, "refractive_index_at_589_nm": 2.62, "refractive_index_at_589_nm_by_polarisation": {"along a": 2.63, "along b": 2.64, "along c": 2.58}, "birefringence_at_long_wavelengths": 0.056, "birefringence_at_589_nm": 0.05, "abbe_number": null, "onset_of_direct_absorption_at_1_per_μm_eV": 2.82, "onset_above_band_gap_eV": 0.58, "onset_of_direct_absorption_at_10_per_μm_eV": 3.95, "direct_absorption_at_589_nm_per_μm": 0, "efficiency_of_an_ideal_solar_cell_0.5_μm_thick_by_direct_absorption_percent": 7.0}, "ground_state": {"method": "r²SCAN", "program": "dft", "energy_above_hull_meV_per_atom": 0, "magnetic_order": "none"}, "notes_on_the_results": {"notes": ["Every transition is moved up by 0.72 eV, which makes the least direct gap 2.24 eV, as in HSE06. That is also its band gap.", "The transition across r²SCAN's least direct gap, at Γ, is forbidden or nearly so: its Kane energy 2|p|²/m is under 0.01 eV. The first transition at that point whose mean Kane energy is 1 eV or more lies 1.68 eV higher.", "Direct absorption that is under 1 per μm, but can still matter in a thick piece, begins at the least direct gap of 2.24 eV.", "Some polarisation reaches 1 per μm at 2.77 eV, and at 3.07 eV all of them do, a spread of 0.29 eV. By axis, it is first reached at 3.07 eV along a, 2.89 eV along b and 2.77 eV along c.", "Up to 9 eV, the mean ε₂, smoothed by 0.1 eV, has peaks of 10 at 4.6 eV and 7.5 at 8.2 eV.", "The mean index rises by 0.1473 from 656 to 486 nm, for an Abbe number of 11.0, which doesn't count, since the crystal absorbs at or near those wavelengths.", "Sunlight (AM1.5G) offers 10.0 mA/cm² above the band gap of 2.24 eV, of which a film 500 nm thick on a mirror, with no reflection at its front, absorbs 4.0. With only the radiative loss of a perfect absorber with that gap, a film's efficiency would be 7.0%."]}, "run_times": {"this_property": ["HSE06 single point with band energies (24 atoms, 24 k-points, bands at 4 k-points): 34 s on 32 vCPUs (AMD EPYC).", "r²SCAN single point with independent-particle optics (24 atoms, 40 k-points, 20-point k-mesh for the optics, 251 bands, k·p interpolation between the k-points): 2.6 min on 4 vCPUs (AMD EPYC).", "r²SCAN single point with independent-particle optics (24 atoms, 40 k-points, 1 k-point for the optics, 79 empty bands): 43 s on 4 vCPUs (AMD EPYC).", "Together these used 32 vCPU-minutes."]}}